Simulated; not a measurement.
{"series": "The resistance of grain boundaries in Cu (fcc): twist on (110)", "what_changes": "the twist angle. A member keeps its usual name, which may be another description of the same boundary.", "about": "These values are gathered from the members' own records, and the series may have further members that aren't given here. A pair of members is compared in the methods that have both. The methods disagree on it if two put it in opposite orders, each by more than any stated margin, and it's otherwise too close to tell if one is within that margin. Signs are counted likewise. A percentage is null where the mean size is within the margin. Agreement between methods doesn't show that they're right.", "quantities": [{"quantity": "the specific resistance at 300 K, in fΩ m²", "methods_and_checks": ["Landauer transmission from plane-wave DFT, in r²SCAN, PBEsol and LAK (the meta-GGA of Lebeda, Aschebrock and Kümmel), across one flat, ordered boundary that r²SCAN relaxed from potentials' proposals. The resistance leaves out the perfect crystals' ballistic one. This method missed its lab check. As a share of what measured polycrystals show for each boundary crossed, which is itself uncertain by up to twofold, the median resistance of clean coincidence boundaries was about 90% in Al, 20% in Cu and 20% in Ni. Against less certain measurements it was about 50% in Au and 80% in Mo. Aluminium's coherent twin resisted 9 times as much as in its one measurement, in each of two programs. Earlier studies by this method missed too, as real boundaries in bulk metals resisted more than the calculated ones."], "members": [{"member": "Σ9 (110) twist boundary, at 38.9°", "r²SCAN": 0.239, "PBEsol": 0.238, "LAK": 0.245}, {"member": "Σ11 (110) twist boundary, at 50.5°", "r²SCAN": 0.222, "PBEsol": 0.22, "LAK": 0.229}, {"member": "Σ3 (110) twist boundary, at 70.5°", "note": "A lower candidate was set aside, since its grains had distorted to their middles or its relaxation hadn't ended.", "r²SCAN": 0.117, "PBEsol": 0.118, "LAK": 0.121}], "agreement": {"margin": 0.005, "all methods": {"on_each_member's_sign": {"agree": 3, "disagree": 0}, "on_each_pair's_order": {"agree": 3, "disagree": 0}}, "PBEsol against r²SCAN": {"on_each_member's_sign": {"agree": 3, "disagree": 0}, "on_each_pair's_order": {"agree": 3, "disagree": 0}, "mean_difference": -0.000667, "mean_absolute_difference_as_percent_of_the_mean_size": 0.7, "mean_absolute_difference_in_changes_between_members_as_percent_of_their_mean_size": 2.5}, "LAK against r²SCAN": {"on_each_member's_sign": {"agree": 3, "disagree": 0}, "on_each_pair's_order": {"agree": 3, "disagree": 0}, "mean_difference": 0.00567, "mean_absolute_difference_as_percent_of_the_mean_size": 2.9, "mean_absolute_difference_in_changes_between_members_as_percent_of_their_mean_size": 2.5}}}]}